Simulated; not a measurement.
{"formula": "ZnCr2Se4", "space_group": "Fd-3m", "property": "dielectric response", "method": {"name": "r²SCAN finite displacements for the vibrations and the Born charges, by forces and Berry phases, and HSE06 perturbation theory for the electronic permittivity, at 0 K, in its magnetic order", "program": "dft", "known_error": "In our tests of this method on magnetic insulators in which HSE06 gave a value, most of them with a U, the electronic permittivity was typically 5% from the measured one (12 crystals, whose mean errors reached 10%), and the static one typically 7% (15, many measured at room temperature, whose mean errors reached 21%)."}, "notes": ["Perturbation theory here doesn't take r²SCAN with spin, so the electronic permittivity is HSE06's, on the same structure.", "The indices and the reflectance, at normal incidence, hold well below the gap and above the vibrations, and the polarisability is by Clausius and Mossotti's relation.", "Tensors have x along a and y in the plane of a and b, and a Born tensor is that of the atom at its site's listed position, with a row for each direction of the field.", "The listed frequencies are harmonic, at Γ and transverse, with each degenerate set given once. Stability away from Γ wasn't calculated.", "The remaining notes are on the crystal's structure and ground state.", "r²SCAN can choose the wrong magnetic order, or give one to a crystal that really has none."], "caution": "Some of these results are doubtful; see the notes after them.", "structure": {"origin_choice": 2, "cell": {"a": 10.536}, "sites": [["Zn", "8a", 0.125, 0.125, 0.125], ["Cr", "16d", 0.5, 0.5, 0.5], ["Se", "32e", 0.2594, 0.2594, 0.2594]], "relaxed_in": "r²SCAN", "starting_structure": "a calculated one from the Materials Project"}, "values": {"static_permittivity": 11.2, "electronic_permittivity": 8.84, "ionic_permittivity": 2.37, "refractive_index": 2.97, "principal_refractive_indices": [2.973, 2.973, 2.973], "birefringence": 0.0, "reflectance_below_the_gap": 0.247, "electronic_polarisability_Å3_per_formula_unit": 25.2, "static_permittivity_tensor": [[11.2, 0, 0], [0, 11.2, 0], [0, 0, 11.2]], "electronic_permittivity_tensor": [[8.84, 0, 0], [0, 8.84, 0], [0, 0, 8.84]], "born_charges_e": [{"site": "Zn", "mean": 2.28}, {"site": "Cr", "mean": 2.0, "tensor": [[2.0, 0.61, 0.61], [0.61, 2.0, 0.61], [0.61, 0.61, 2.0]]}, {"site": "Se", "mean": -1.57, "tensor": [[-1.57, -0.11, -0.11], [-0.11, -1.57, -0.11], [-0.11, -0.11, -1.57]]}], "infrared_active_frequencies_cm-1": [98, 195, 267, 291], "permittivity_that_each_adds": [0.42, 0.43, 1.43, 0.09], "other_optical_frequencies_cm-1": [98, 109, 145, 151, 152, 178, 208, 220, 229, 236, 243, 300], "highest_polar_longitudinal_frequency_cm-1": 297}, "measured": ["The measured highest infrared-active phonon that isn't an LO mode is about 300 cm⁻¹, at 295 K, by infrared reflectivity, on a single crystal (Rudolf et al., arXiv:0807.2935, 2008).", "The measured electronic permittivity is 8, at room temperature, by infrared reflectivity, on a single crystal (Rudolf et al., arXiv:0807.2935, 2008).", "A measured frequency includes anharmonicity, which a harmonic one leaves out, and a mode that the measurement doesn't see can lie higher.", "Measured: electronic permittivity 7.8 (antiferromagnetic distorted spinel, single crystal, Lorentz fit of infrared reflectivity up to 5000 cm-1).", "Measured: electronic permittivity 8 (cubic normal spinel, single crystal, 295 K, Lorentz fit of infrared reflectivity up to 5000 cm-1).", "Measured: highest zone-centre phonon 300 cm⁻¹ (cubic normal spinel, single crystal, 295 K, infrared reflectivity).", "Measured: highest zone-centre phonon 297 cm⁻¹ (infrared spectroscopy)."], "ground_state": {"method": "r²SCAN", "program": "dft", "energy_above_hull_meV_per_atom": 0, "magnetic_order": "ferromagnetic"}, "notes_on_the_results": {"notes": ["Of the 2.37 that the ions add to the mean permittivity, 1.43 comes from the vibration at 267 cm⁻¹ (kinetic energy 75% Cr and 24% Se), 0.43 from that at 195 cm⁻¹ (46% Zn, 44% Se and 10% Cr) and 0.42 from that at 98 cm⁻¹ (46% Se, 39% Zn and 14% Cr). The polar vibrations' mean frequency, weighted by what each adds and taken over inverse squares, is 177 cm⁻¹.", "The lowest optical vibration's kinetic energy is 73% Se and 27% Cr, and the highest one's 92% Cr.", "Where the gap without exact exchange is narrow or closed, as it is here, HSE06's electronic permittivity can be far off.", "The structure's symmetry forbids piezoelectricity.", "For comparison, the crystal was relaxed again and calculated wholly in PBEsol, with a U of 2.8 eV on Cr. Its volume there is 1.2% smaller. That gives a mean electronic permittivity of 11.90 and a static one of 13.6, with the lowest vibration at 90 cm⁻¹. That relaxation, and any run in PBEsol with phonons or Berry phases, count in this record's times, but not in its values.", "The remaining notes are on the crystal's structure and ground state.", "The gap depends on the magnetic order: on the k-points of the final runs in r²SCAN, an order with opposed spins at +9.0 meV per Cr has a gap about 0.4 eV wider than the given order's.", "Without a U, the gap in r²SCAN of a compound with moments on an open d shell can be several times too narrow."]}, "run_times": {"this_property": ["r²SCAN finite-difference Γ-point phonons with their ground state (14 atoms, 5×5×5 k-mesh, spin-polarised): 2.2 min on 16 vCPUs (AMD EPYC).", "r²SCAN single point with Berry-phase polarisation (14 atoms, 5×5×5 k-mesh, spin-polarised): 83 s on 4 vCPUs (AMD EPYC).", "r²SCAN single point with Berry-phase polarisation, 4 runs (14 atoms, 5×5×5 k-mesh, spin-polarised): 95 s to 2.0 min each on 16 vCPUs (AMD EPYC), summing to 7.3 min.", "HSE06 single point (14 atoms, 3×3×3 k-mesh, spin-polarised): 29 s on 16 vCPUs (AMD EPYC).", "HSE06 DFPT permittivity and Born charges with their ground state (14 atoms, 3×3×3 k-mesh, 6×6×6 k-mesh for the field's response in a reduced basis, 2×2×2 k-mesh for the exact exchange in that response, spin-polarised): 13 min on 32 vCPUs (AMD EPYC).", "PBEsol+U single point, 14 runs (14 atoms, spin-polarised): from 5 s (16 k-points, light settings) to 18 s (3×3×3 k-mesh) on 4 vCPUs (AMD EPYC), summing to 2.3 min.", "PBEsol+U search for the lowest filling of the orbitals, 2 runs (14 atoms, 2×2×2 k-mesh, spin-polarised, light settings): 5 to 6 s each on 4 vCPUs (AMD EPYC).", "PBEsol+U relaxation (14 atoms, 4×4×4 k-mesh, spin-polarised, 5 steps): 16 s on 4 vCPUs (AMD EPYC).", "PBEsol+U single point with band energies, 3 runs (14 atoms, 5×5×5 k-mesh, spin-polarised): from 14 s (bands at 7 k-points) to 21 s (bands at 19 k-points) on 4 vCPUs (AMD EPYC), summing to 53 s.", "PBEsol+U DFPT Γ-point phonons, permittivity and Born charges with their ground state (14 atoms, 5×5×5 k-mesh, 10×10×10 k-mesh for the field's response in a reduced basis, spin-polarised): 6.2 min on 32 vCPUs (AMD EPYC).", "Together these used 13 vCPU-hours."]}}